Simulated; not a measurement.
{"formula": "CrRh3Se4", "space_group": "P-43m", "property": "altermagnetism and spin splitting", "method": {"name": "r²SCAN", "program": "dft", "known_error": "Its classing of a given order agreed with a second analysis for all 137 antiferromagnets in our tests, so it is as sure as the calculated order and structure."}, "notes": ["The remaining notes are on the crystal's structure and ground state.", "Without a U, r²SCAN can turn an insulating sulfide or selenide with moments into a metal, as r²SCAN did GaV₄S₈ in our tests, though most such metals had no gap in HSE06 either.", "r²SCAN can give a metal moments that are too large, or that the real one lacks, and can choose the wrong order."], "caution": "The crystal's structure or ground state is in some doubt; see the notes after the results.", "values": {"is_altermagnet": false, "largest_spin_moment_within_a_sphere_μB": 1.72}, "structure": {"cell": {"a": 5.592}, "sites": [["Cr", "1a", 0, 0, 0], ["Rh", "3d", 0.5, 0, 0], ["Se", "4e", 0.2457, 0.2457, 0.2457]], "relaxed_in": "r²SCAN", "starting_structure": "a calculated one from the Alexandria database"}, "ground_state": {"method": "r²SCAN", "program": "dft", "energy_above_hull_meV_per_atom": 199, "magnetic_order": "antiferromagnetic", "kind_of_order_is_decided_in_this_method": false}, "notes_on_the_results": {"notes": ["In the calculated order, spins are opposed in 1/3 of the Cr–Cr pairs at 5.59 Å and in 2/3 at 7.91 Å. The real crystal's pattern can be another.", "It isn't an altermagnet, since a translation takes one spin's atoms to the other's, which makes the two spins' bands the same at every k-point. None of the orders that were searched is one.", "The remaining notes are on the crystal's structure and ground state.", "The magnetic order is undecided, since the lowest states are too close to rank with confidence."]}}